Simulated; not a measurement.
{"formula": "Mg2MnIn3S8", "space_group": "C2/m", "property": "electronic permittivity and Born charges", "method": {"name": "HSE06 perturbation theory, with the ions held, on the structure from r²SCAN, in its magnetic order", "program": "dft", "known_error": "In our tests of HSE06 on 15 magnetic insulators, beside four in which it gave no value or didn't finish, the electronic permittivity was typically 6% from the measured one, and no crystal's mean error was much over 10%, except in two compounds of Eu, whose values were 20 and 51% too high."}, "notes": ["HSE06, or a U, can also open a gap in a crystal that is really a metal, and an insulator's response then doesn't apply to it.", "The indices and the reflectance, at normal incidence, hold well below the gap and above the vibrations, and the polarisability is by Clausius and Mossotti's relation. A single permittivity is a mean over directions, and the single index and the reflectance follow from the mean electronic permittivity. The principal indices are listed lowest first, and the birefringence is their spread.", "Tensors have x along a and y in the plane of a and b, and a Born tensor is that of the atom at its site's listed position, with a row for each direction of the field. An element's sites are numbered in the structure's order.", "The structure's stability wasn't tested in HSE06.", "The remaining notes are on the crystal's structure and ground state.", "r²SCAN can give a metal moments that are too large, or that the real one lacks, and can choose the wrong order."], "caution": "Some of these results are doubtful; see the notes after them.", "structure": {"cell": {"a": 13.19, "b": 7.498, "c": 7.427, "beta": 123.8}, "sites": [["Mg", "4i", 0.3783, 0, 0.6306], ["Mn", "2a", 0, 0, 0], ["In", "2c", 0, 0, 0.5], ["In", "4e", 0.25, 0.25, 0], ["S", "4i", 0.2381, 0, 0.7475], ["S", "4i", 0.2465, 0, 0.2358], ["S", "8j", 0.0073, 0.2274, 0.776]], "relaxed_in": "r²SCAN", "starting_structure": "a calculated one from the Materials Project"}, "values": {"electronic_permittivity": 6.53, "refractive_index": 2.56, "principal_refractive_indices": [2.479, 2.527, 2.657], "birefringence": 0.178, "reflectance_below_the_gap": 0.191, "electronic_polarisability_Å3_per_formula_unit": 47.2, "electronic_permittivity_tensor": [[6.82, 0, -0.4], [0, 6.39, 0], [-0.4, 0, 6.38]], "born_charges_e": [{"site": "Mg", "mean": 2.36, "tensor": [[2.05, 0, -0.21], [0, 2.64, 0], [0.22, 0, 2.4]]}, {"site": "Mn", "mean": 2.13, "tensor": [[2.87, 0, -0.15], [0, 1.7, 0], [-0.31, 0, 1.8]]}, {"site": "In1", "mean": 3.37, "tensor": [[3.32, 0, -0.58], [0, 1.73, 0], [-0.27, 0, 5.05]]}, {"site": "In2", "mean": 3.37, "tensor": [[3.46, 0.45, 0.69], [1.14, 3.92, 0.66], [-0.12, 0.4, 2.73]]}, {"site": "S1", "mean": -2.24, "tensor": [[-2.52, 0, 0.08], [0, -2.05, 0], [0.16, 0, -2.15]]}, {"site": "S2", "mean": -2.31, "tensor": [[-2.16, 0, -0.13], [0, -2.23, 0], [0.03, 0, -2.53]]}, {"site": "S3", "mean": -1.97, "tensor": [[-1.96, -0.08, -0.03], [-0.08, -1.99, 0.38], [0, 0.36, -1.94]]}]}, "ground_state": {"method": "r²SCAN", "program": "dft", "energy_above_hull_meV_per_atom": 32, "magnetic_order": "ferromagnetic"}, "notes_on_the_results": {"notes": ["The crystal has no gap in r²SCAN, and a separate run found one of 0.54 eV in HSE06.", "Where the gap without exact exchange is narrow or closed, as it is here, HSE06's electronic permittivity can be far off.", "The remaining notes are on the crystal's structure and ground state.", "The crystal's relaxation began in space group R-3m with 14 atoms in the primitive cell, and didn't keep that symmetry.", "The ground state's bands, in r²SCAN, touch or overlap only slightly, and that functional can close a real gap."]}, "run_times": {"this_property": ["HSE06 single point (14 atoms, 3×3×3 k-mesh, spin-polarised): 42 s on 16 vCPUs (Intel Xeon).", "HSE06 DFPT permittivity and Born charges with their ground state (14 atoms, 3×3×3 k-mesh, 6×6×6 k-mesh for the field's response in a reduced basis, 2×2×2 k-mesh for the exact exchange in that response, spin-polarised): 94 min on 32 vCPUs (Intel Xeon).", "Together these used 50 vCPU-hours."]}}